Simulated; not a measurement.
{"formula": "Nb4Ru5Al", "space_group": "P4/mmm", "property": "plasma frequency and Fermi velocity", "method": {"name": "r²SCAN", "program": "The DFT code and BoltzTraP2 26.3.1", "known_error": "In our tests on 28 metals, its plasma frequencies missed the measured ones by 13% in the median and were mostly too high, most of all in the magnets Fe and FeSn, at 1.7 and 2.6 times the measured."}, "notes": ["BoltzTraP2 interpolated the bands from 891 irreducible k-points. The sums over the Fermi surface are at 300 K, without spin–orbit coupling. The plasma frequency is Drude's, unscreened. All electrons are taken to have one mean free path λ, which isn't calculated. Correlations that make electrons heavier are left out.", "These are the figures of the magnetic order that is given, and can change much with that order."], "caution": "The crystal's structure or ground state is in some doubt; see the notes after the results.", "values": {"plasma_frequency_eV": 4.22, "rms_fermi_velocity_1e5_m_per_s": 3.94, "resistivity_times_mean_free_path_1e-16_ohm_m2": 12.8, "lowest_plasma_frequency_eV": 2.1, "highest_plasma_frequency_eV": 4.95, "resistivity_times_mean_free_path_along_best_axis_1e-16_ohm_m2": 9.53, "resistivity_times_mean_free_path_along_worst_axis_1e-16_ohm_m2": 41.7, "spin_polarisation_of_current_percent": -5}, "structure": {"cell": {"a": 3.083, "c": 16.118}, "sites": [["Nb", "2g", 0, 0, 0.1042], ["Nb", "2g", 0, 0, 0.3103], ["Ru", "1c", 0.5, 0.5, 0], ["Ru", "2h", 0.5, 0.5, 0.2121], ["Ru", "2h", 0.5, 0.5, 0.407], ["Al", "1b", 0, 0, 0.5]], "relaxed_in": "r²SCAN", "starting_structure": "a calculated one from the Alexandria database"}, "ground_state": {"method": "r²SCAN", "program": "dft", "energy_above_hull_meV_per_atom": 90, "magnetic_order": "ferromagnetic", "kind_of_order_is_decided_in_this_method": false}, "notes_on_the_results": {"notes": ["The plasma frequency is 4.95 eV in the ab plane and 2.10 along c, with a root mean square of 4.22.", "The resistivity times λ is 9.53 × 10⁻¹⁶ Ω m² in the ab plane and 41.7 along c, with a harmonic mean of 12.8.", "The mean plasma frequency is 2.91 eV for the majority spin and 3.06 eV for the minority spin, which add in squares. In these sums the two spins have 0.35 and 0.32 states per eV and atom, with root-mean-square velocities of 3.76 and 4.12 × 10⁵ m/s. With one relaxation time, the current's spin polarisation is 5%, in favour of the minority spin.", "The remaining notes are on the crystal's structure and ground state.", "The magnetic order is undecided, since the lowest states are too close to rank with confidence. DFT often gives a metal weak moments that the real one lacks, so this one's may not be real.", "The ground state leaves out spin–orbit coupling, which is strong on Ru, and can change or remove the moments, and with them the order and any gap."]}, "run_times": {"this_property": ["r²SCAN single point with band energies, 8 runs (10 atoms, 576 k-points, spin-polarised): from 11 s (bands at 144 k-points) to 46 s (bands at 320 k-points) on 16 vCPUs, summing to 3.1 min.", "BoltzTraP2, band interpolation and Boltzmann transport, 4 runs (10 atoms): from 7 s (24 bands, 63 irreducible k-points) to 16 s (27 bands, 891 irreducible k-points) on 4 vCPUs (Intel Xeon), summing to 43 s.", "Together these used 53 vCPU-minutes."]}}